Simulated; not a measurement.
{"formula": "V15MoFe4", "space_group": "P4/mmm", "property": "magnetic ground state among collinear orders", "method": {"name": "r²SCAN", "program": "dft", "known_error": "On metals of V to Ni other than oxides and halides in our tests, it told rightly whether a magnet has a net moment or is an antiferromagnet in 82 of 96, made strong magnets' net moments 14% too large on average, and gave moments to 13 of 22 that have no magnetic order. Its competing phases and elements may have used any of our builds. Put on one zero, their energies agreed within 0.13 meV per atom in nine of ten, but about one magnetic run in fifty ended in another state."}, "notes": ["The moments are spins alone, and a site's is that within a sphere whose radius is about 0.4 of its atom's shortest bond.", "A label such as V1 counts that element's sites, in the structure's order.", "The polarisation is averaged over about 0.1 eV.", "Moments that are too large can reverse the polarisation's sign, as they do in iron.", "r²SCAN puts the magnetic metals Cr, Fe and Co too low in energy beside many of their compounds, so one that has been made can seem unstable, most of all where that element is among its competing phases.", "In our tests r²SCAN made most magnetic metals' net moments too large, a few by over half. A weak moment can be several times too large, and even a large one may not be real."], "caution": "Some of these results are doubtful; see the notes after them.", "values": {"magnetic_order": "ferrimagnetic", "kind_of_order_is_decided_in_this_method": false, "net_moment_μB_per_formula_unit": 0.95, "magnetisation_T": 0.043, "site_moments_μB": {"V1": -0.32, "V2": -1.02, "V3": 0.6, "V4": 0.8, "V5": -0.41, "V6": -0.99, "Mo": 0.11, "Fe1": 1.79, "Fe2": 1.98}, "spin_polarisation_at_fermi_level_percent": 20, "list_of_orders": [{"order": "the ground state's order (spins opposed in all of the V3–V5 pairs at 2.54 Å, all of the Fe1–V6 pairs at 2.55 Å, all of the Fe2–V6 pairs at 2.55 Å, all of the V2–V4 pairs at 2.55 Å, none of the Fe1–Fe2 pairs at 2.93 Å and none of the Fe1–Fe1 pairs at 4.17 Å)", "energy_meV_per_magnetic_atom": 0}, {"order": "spins opposed in all of the V3–V5 pairs at 2.54 Å, all of the Fe1–V6 pairs at 2.55 Å, all of the Fe2–V6 pairs at 2.55 Å, none of the Fe1–Fe2 pairs at 2.93 Å and none of the Fe1–Fe1 pairs at 4.17 Å (0.5 to 1.1 μB on only 6/7 of the V)", "energy_meV_per_magnetic_atom": 4.9}, {"order": "spins opposed in all of the V3–V5 pairs at 2.54 Å, all of the Fe1–V6 pairs at 2.55 Å, all of the Fe2–V6 pairs at 2.55 Å, all of the V2–V4 pairs at 2.55 Å, half of the Fe1–Fe2 pairs at 2.93 Å and none of the Fe1–Fe1 pairs at 4.17 Å (0.5 to 1.1 μB on only 6/7 of the V)", "energy_meV_per_magnetic_atom": 6.6}]}, "structure": {"cell": {"a": 4.171, "c": 14.827}, "sites": [["V", "1a", 0, 0, 0], ["V", "2e", 0, 0.5, 0.5], ["V", "2g", 0, 0, 0.2017], ["V", "2g", 0, 0, 0.4007], ["V", "4i", 0, 0.5, 0.1035], ["V", "4i", 0, 0.5, 0.3013], ["Mo", "1c", 0.5, 0.5, 0], ["Fe", "2h", 0.5, 0.5, 0.2028], ["Fe", "2h", 0.5, 0.5, 0.4004]], "relaxed_in": "r²SCAN", "starting_structure": "a calculated one from the Alexandria database"}, "ground_state": {"method": "r²SCAN", "program": "dft", "energy_above_hull_meV_per_atom": 24}, "notes_on_the_results": {"notes": ["By their coarse meshes of k-points, the list's energies can be several meV off.", "The magnetic order is undecided, since the lowest states are too close to rank with confidence. One of them has opposed spins and no net moment, and the values are for another. Spins are opposed in all of the Fe1–V6 pairs at 2.55 Å and in all of the Fe2–V6 pairs at 2.55 Å.", "This is the lowest state found from 87 collinear starts. The list's distances and energies, per magnetic atom, are from rougher runs with fewer k-points, on the structure relaxed from parallel spins. Some spins of a parallel start turned over by themselves, so there is no relaxed parallel state to compare with. The list leaves out further states, from +6.7 up. The atoms that count as magnetic here are 2/3 of the V and all of the Fe."]}}